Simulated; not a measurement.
{"property": "adsorption energy", "adsorbate": "Cl", "adsorbate_name": "chlorine atom", "adsorbate_formula": "Cl", "surface": "bare IrO₂(110)", "series": ["Adsorption of single atoms on bare IrO₂(110), changing the element", "Adsorption of Cl on the bare (110) faces of rutile oxides, changing the metal"], "definition": "The energy of the slab with one adsorbate, less those of the relaxed clean slab and the free adsorbate, so that a negative one means binding. It has no zero-point, thermal or spin–orbit term.", "method": "Plane-wave PAW DFT, with a dipole correction and Gaussian smearing of 0.2 eV, extrapolated to none. r²SCAN+rVV10 relaxed the slabs at a cutoff of 570 eV with a shifted 2×2 mesh, and their energies are single points with a Γ-centred 3×3 mesh. rev-vdW-DF2, vdW-DF2 and RPBE each relaxed the lowest structure and its references again, with no search of its own (so a looser form may be lower in it) and with the slab scaled to its own lattice, at 510 eV (570 for vdW-DF2). The free adsorbate is in a box, at Γ with 0.01 eV of smearing. The DFT code's cutoffs are the middle of a smooth edge, and its single points have its search for lower electronic states. The slab's runs have no spin, and that with the adsorbate was tested for a magnetic state.", "slab": "The slab was cut from the bulk crystal, with 3 trilayers. The lowest is held at the bulk's places. Its cell has 72 O and 36 Ir, and one adsorbate on one side, which is 0.83 per nm².", "search": "The learned potential PET-MAD with D3 and another learned potential proposed poses from 128 starts and 8 further moves. DFT took a few steps in 5 trials, and went on to relax 2. The search didn't look for reactions with the surface or for sites beneath it, which may lie lower. Starts were put in contact, so a barrier may lie between the gas and a structure here.", "known_errors": "Against 5 measured energies of small molecules on RuO₂, IrO₂ and TiN, r²SCAN+rVV10 failed our check. It missed them by 0.47 eV on average (41% of their mean), mostly binding too strongly. The other methods' errors in the energies were 31% in rev-vdW-DF2, 17% in vdW-DF2 and 36% in RPBE. None of those adsorbates had Cl. Against the RPA on its own structures, on Cu, Ru, Mo and TiN, r²SCAN+rVV10 bound molecules more strongly by 0.42 eV on average (44%, in 38 cases), and atoms and radicals by 0.45 eV (12%, in 17). rev-vdW-DF2 did so by 21% and 13%. In 70 random cases, two searches that were at least as thorough as this one differed by over 0.05 eV in five (by up to 1.2 eV, or about 50%), and in a sixth only one of them found a minimum with the molecule whole. So a lower structure is missed in a few per cent or more. In 25 cases, 1.3 to 2 times the area moved the energy by 0.02 eV on average (1%), and 0.19 at most. On ten metallic faces two more held layers moved CO's and O's energies by 0.06 eV on average (2%), and by 0.13 at most.", "notes": ["This thin slab shears by about 0.2 Å across its rows, which a thick one may not."], "adsorption_energy_eV": {"r²SCAN+rVV10": -3.48, "rev-vdW-DF2": -3.41, "vdW-DF2": -2.88, "RPBE": -2.84}, "the_same_from_half_of_Cl2_eV": {"r²SCAN+rVV10": -2.17, "rev-vdW-DF2": -1.99, "vdW-DF2": -1.74, "RPBE": -1.55}, "in_r²SCAN+rVV10": {"geometry": {"about": "A bond here is a distance within 0.4 Å of the sum of two covalent radii, or 0.3 Å with H.", "binding": "It is bonded to 1 Ir of the surface.", "bonds_to_the_surface": {"adsorbate Cl to surface Ir (which had 5 O among its neighbours)": {"ang": [2.26], "bond_index_ICOBI": [0.62]}}, "height_of_its_lowest_Cl_over_the_outermost_O_ang": 1.1, "largest_move_in_the_slab_but_for_H_ang": {"O": 0.14}, "shortest_distance_to_its_periodic_images_ang": 11.4}, "parts_of_the_energy_eV": {"straining_the_slab": 0.21, "joining_the_two_in_those_shapes": -3.69}, "rVV10's_term_within_the_whole_eV": -0.18, "bader_charges_e": {"net_on_the_adsorbate's_atoms": -0.38, "at_its_closest_bonds_before_and_after": {"surface Ir (which had 5 O among its neighbours)": [1.64, 1.74]}}, "work_function_clean_and_covered_eV": [6.08, 6.46], "d_band_centre_of_the_clean_site_from_the_fermi_level_eV": {"Ir": -1.92}, "moments_muB": {"free_adsorbate": 1.0, "clean_slab": 0.0, "slab_with_the_adsorbate": 0.0, "of_which_on_the_adsorbate_by_hirshfeld": 0.0}, "vibrations": {"about": "Harmonic and unscaled. The slab is fixed but for atoms bonded to the adsorbate (unless 6.5 or more times as heavy as their partner), so some modes are partly the slab's. The zero-point change is with all of it fixed. The adsorbed list has only modes with over 12% of their kinetic energy on the adsorbate. Modes against the surface are rough, and those under 100 cm⁻¹ aren't listed.", "adsorbed_per_cm": [369], "change_of_zero_point_energy_on_adsorption_eV": 0.04}, "structure": {"about": "In Å, from the slab's nearest atom, with z along the outward normal.", "cell_ang": [[11.395, 0.0, 0.0], [-4.374, 10.522, 0.0], [0.0, 0.0, 26.0]], "adsorbate": ["Cl -0.04 -0.06 2.26"], "nearest_atoms_of_the_slab": ["Ir 0.00 0.00 0.00", "O -1.99 -0.13 -0.07", "O 0.64 -1.89 -0.07", "O -0.64 1.89 0.00", "O 1.99 0.13 0.00", "O -1.77 -2.65 1.15", "O 1.78 2.67 1.15", "Ir -2.62 1.75 -0.09", "Ir 2.62 -1.75 -0.09", "Ir -3.07 -1.76 0.00"]}}, "as_the_other_functionals_relaxed_it": {"rev-vdW-DF2": {"lattice_longer_by_percent": 0.6, "bond_from_its_Cl_to_Ir_ang": 2.27}, "vdW-DF2": {"lattice_longer_by_percent": 3.3, "bond_from_its_Cl_to_Ir_ang": 2.33}, "RPBE": {"lattice_longer_by_percent": 1.7, "bond_from_its_Cl_to_Ir_ang": 2.29}}, "orbital_levels_from_the_vacuum_eV": {"about": "An empty level within 1.2 eV of the vacuum is left out.", "r²SCAN+rVV10": {"free_adsorbate": {"highest_filled": -8.41, "lowest_empty": -7.13}}}, "runs_below": "They are those on the slab with its adsorbate, and any that ran out of memory. The references' had like inputs, and are left out with their warnings. The first steps were stopped after six on purpose, which the DFT code can call a failure.", "run_times": ["relaxations with a learned potential, and not DFT (109 atoms): 9 s on one shared H100.", "search for poses with the learned potential PET-MAD-S 1.6.0 and D3 (109 atoms): 660 s on 16 vCPUs (AMD EPYC).", "r²SCAN+rVV10 first steps from several poses in the DFT code, 2 runs (109 atoms): 251 to 834 s each on 8 vCPUs (AMD EPYC).", "r²SCAN+rVV10 relaxation, 2 runs (109 atoms): 215 to 335 s each on 8 vCPUs (AMD EPYC).", "r²SCAN+rVV10 forces at displaced structures, for vibrations, in the DFT code (109 atoms): 1,017 s on 8 vCPUs (AMD EPYC).", "r²SCAN+rVV10 single point (109 atoms): 3,906 s on 16 vCPUs (Intel Xeon).", "run in the DFT code that needed more memory: 406 s on 8 vCPUs (AMD EPYC).", "rev-vdW-DF2 relaxation (109 atoms): 201 s on 8 vCPUs (AMD EPYC).", "rev-vdW-DF2 single point (109 atoms): 132 s on 8 vCPUs (AMD EPYC).", "vdW-DF2 relaxation (109 atoms): 199 s on 8 vCPUs (AMD EPYC).", "vdW-DF2 single point (109 atoms): 78 s on 16 vCPUs (AMD EPYC).", "RPBE relaxation (109 atoms): 176 s on 8 vCPUs (AMD EPYC).", "RPBE single point (109 atoms): 146 s on 8 vCPUs (AMD EPYC)."]}